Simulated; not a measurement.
{"formula": "YAuSnSe3", "space_group": "Pnma", "property": "Mössbauer parameters", "of": {"nucleus": "197Au"}, "method": {"name": "r²SCAN+rVV10", "program": "dft", "known_error": "Those of linear gold(I) were 11 to 38% too small, and those of square-planar gold(III) up to 1.9 mm/s off, most of all where the measured one is near zero."}, "notes": ["Spin–orbit coupling is left out, which can move the gradients at and beside Au and Sn. In our tests it moved some heavy elements' by next to nothing, and Bi's in Bi₂Se₃ by over half."], "caution": "The crystal's structure or ground state is in some doubt; see the notes after the results.", "structure": {"cell": {"a": 10.211, "b": 4.11, "c": 15.021}, "sites": [["Y", "4c", 0.1735, 0.25, 0.0326], ["Au", "4c", 0.1961, 0.25, 0.3473], ["Sn", "4c", 0.502, 0.25, 0.7951], ["Se", "4c", 0.144, 0.25, 0.5049], ["Se", "4c", 0.3099, 0.25, 0.2049], ["Se", "4c", 0.4915, 0.25, 0.6107]], "relaxed_in": "r²SCAN+rVV10", "starting_structure": "a calculated one from the Open Quantum Materials Database"}, "values": {"sites": {"Au": {"isomer_shift_mm_per_s": null, "quadrupole_splitting_mm_per_s": -4.45, "Vzz_1e21_V_per_m2": -41.9, "asymmetry": 0.05, "Vzz_axis": "towards a neighbouring Se"}}}, "ground_state": {"method": "r²SCAN+rVV10", "program": "dft", "energy_above_hull_meV_per_atom": 43, "magnetic_order": "none"}, "notes_on_the_results": {"notes": ["The parameters are for atoms at rest. Velocities are for the γ ray of 77.3 keV. The splitting has the sign of eQVzz, for the ground level's tabulated quadrupole moment Q of +547 mb (Stone, IAEA, INDC(NDS)-0833, 2021).", "At Au the isomer shift comes out as +2.42 mm/s.", "By Löwdin's projections in the DFT code, Au's d orbitals hold 9.65 electrons, and dxy + dx²−y² − (dxz + dyz)/2 − dz² is +0.17, with z along the axis of Vzz. These counts move charge from anions to cations, so they compare only between sites with like neighbours, and to about 0.03 electron. A positive imbalance makes Vzz more positive, but uneven p orbitals, which aren't counted, often outweigh it.", "The isomer shift is against a source in Pt, from the density at the nucleus by a straight line that is fitted to the measured shifts of 12 sites. It misses those by nearly a fifth of their range, so the shift isn't given as a value.", "The remaining notes are on the crystal's structure and ground state.", "The crystal's relaxation moved far from the starting structure.", "In r²SCAN+rVV10, a gap as narrow as this crystal's is often half the real one, or less."]}, "run_times": {"this_property": ["r²SCAN+rVV10 single point with electric field gradients (24 atoms, 60 k-points): 86 s on 4 vCPUs (Intel Xeon).", "r²SCAN+rVV10 single point (24 atoms, 60 k-points): 33 s on 16 vCPUs (AMD EPYC).", "Together these used 15 vCPU-minutes."]}}